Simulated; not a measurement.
{"formula": "Ba2ZnO3", "space_group": "C2/c", "property": "electric field gradients and quadrupole couplings", "method": {"name": "r²SCAN", "program": "dft", "known_error": "In our tests on 74 crystals, 83 quadrupole couplings of various elements lay typically 10% from the measured ones, and within 25% four times in five, though small ones can be far off."}, "notes": ["The gradients are for atoms at rest. Vzz is the tensor's principal value of largest size. A coupling is the size of eQVzz/h, for the isotope's tabulated quadrupole moment Q (Stone, IAEA, INDC(NDS)-0833, 2021). A site's number counts its element's sites in the structure's order.", "The remaining notes are on the crystal's structure and ground state.", "The gap in r²SCAN is typically 20 to 30% too narrow, by our tests."], "caution": "Some of these results are doubtful; see the notes after them.", "values": {"sites": {"Ba1": {"Vzz_1e21_V_per_m2": -10.2, "asymmetry": 0.24, "isotope": "137Ba", "quadrupole_coupling_size_MHz": 58.3, "highest_NQR_line_MHz": 29.4}, "Ba2": {"Vzz_1e21_V_per_m2": -12.5, "asymmetry": 0.26, "isotope": "137Ba", "quadrupole_coupling_size_MHz": 71.1, "highest_NQR_line_MHz": 35.9}, "Zn": {"Vzz_1e21_V_per_m2": -2.93, "asymmetry": 0.97, "isotope": "67Zn", "quadrupole_coupling_size_MHz": 8.65, "highest_NQR_line_MHz": 2.3}, "O1": {"Vzz_1e21_V_per_m2": 6.46, "asymmetry": 0.06, "isotope": "17O", "quadrupole_coupling_size_MHz": 4.0, "highest_NQR_line_MHz": 1.2}, "O2": {"Vzz_1e21_V_per_m2": -5.28, "asymmetry": 0.07, "isotope": "17O", "quadrupole_coupling_size_MHz": 3.27, "highest_NQR_line_MHz": 0.979}, "O3": {"Vzz_1e21_V_per_m2": 4.76, "asymmetry": 0.22, "isotope": "17O", "quadrupole_coupling_size_MHz": 2.95, "highest_NQR_line_MHz": 0.875}, "O4": {"Vzz_1e21_V_per_m2": 4.24, "asymmetry": 0.69, "isotope": "17O", "quadrupole_coupling_size_MHz": 2.62, "highest_NQR_line_MHz": 0.73}}}, "structure": {"cell": {"a": 5.85, "b": 11.374, "c": 12.583, "beta": 93.3}, "sites": [["Ba", "8f", 0.2336, 0.2051, 0.3474], ["Ba", "8f", 0.2409, 0.1037, 0.925], ["Zn", "8f", 0.2294, 0.4983, 0.8362], ["O", "4e", 0, 0.0031, 0.25], ["O", "4e", 0, 0.4063, 0.25], ["O", "8f", 0.1817, 0.3297, 0.8669], ["O", "8f", 0.2271, 0.0985, 0.5352]], "relaxed_in": "r²SCAN", "starting_structure": "a measured one from the Crystallography Open Database"}, "ground_state": {"method": "r²SCAN", "program": "dft", "energy_above_hull_meV_per_atom": 0, "magnetic_order": "none"}, "notes_on_the_results": {"notes": ["Where the asymmetry is near 1, Vzz's sign and axis say little."]}, "run_times": {"this_property": ["r²SCAN single point with electric field gradients (24 atoms, 120 k-points): 14 s on 16 vCPUs (Intel Xeon)."]}}